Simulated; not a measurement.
{"formula": "CsWH2F8", "space_group": "P-1", "property": "refractive index and optical absorption", "method": {"name": "r²SCAN+U by independent particles, moved to HSE06's gap, without excitons, local fields, phonons or spin–orbit coupling", "program": "dft", "known_error": "We have no test on magnets, and in our tests on 54 other crystals with direct gaps over 1.2 eV, it missed the refractive index measured below the gap by 3% on average."}, "notes": ["In a magnet one shift for all transitions is crude, and those within an ion's own shell, which colour many such crystals, are missing. If p, d or f levels of W form a band edge, spin–orbit coupling mixes them, which can brighten a weak or forbidden transition, though not one that parity forbids, and can shrink the spread between polarisations.", "Spin–orbit coupling, which is left out, may change the gap and this spectrum.", "The onsets share the error of HSE06's gap. In our one test on a magnet of a 4d or 5d metal HSE06's gap was about 2 eV wider than the measured one, and in 44 magnetic insulators of 3d metals it missed by 0.7 eV on average.", "Coordinates of k are in the reciprocal axes of the conventional cell.", "The remaining notes are on the crystal's structure and ground state.", "The gap in r²SCAN+U may be too narrow, but a U on Mo or W can also open a gap in a crystal that is really a metal.", "The magnetic orders were compared without spin–orbit coupling, which is strong on W, and can change which is lowest.", "r²SCAN+U can choose the wrong magnetic order, or give one to a crystal that really has none.", "A U can give moments to a compound with one d electron that really has none, as it does the metal SrVO₃, and VO₂, whose ions really pair."], "caution": "The crystal's structure or ground state is in some doubt; see the notes after the results.", "values": {"refractive_index_at_long_wavelengths": 1.47, "electronic_permittivity": 2.17, "refractive_index_at_589_nm": 1.49, "refractive_index_at_589_nm_by_polarisation": {"at 46° from b": 1.47, "at 29° from c": 1.49, "at 37° from a": 1.51}, "birefringence_at_long_wavelengths": 0.042, "birefringence_at_589_nm": 0.044, "abbe_number": null, "onset_of_direct_absorption_at_1_per_μm_eV": 6.15, "onset_above_band_gap_eV": 3.99, "onset_of_direct_absorption_at_10_per_μm_eV": 6.36, "direct_absorption_at_589_nm_per_μm": 0, "efficiency_of_an_ideal_solar_cell_0.5_μm_thick_by_direct_absorption_percent": 0.2}, "structure": {"cell": {"a": 5.007, "b": 5.164, "c": 8.423, "alpha": 83.36, "beta": 89.9, "gamma": 67.45}, "sites": [["Cs", "1a", 0, 0, 0], ["W", "1b", 0, 0, 0.5], ["H", "2i", 0.4435, 0.3297, 0.2192], ["F", "2i", 0.2278, 0.7865, 0.3406], ["F", "2i", 0.2115, 0.2257, 0.4825], ["F", "2i", 0.2584, 0.7607, 0.6776], ["F", "2i", 0.3274, 0.3461, 0.1263]], "relaxed_in": "r²SCAN+U (U = 3 eV on W)", "starting_structure": "a calculated one from the Alexandria database"}, "ground_state": {"method": "r²SCAN+U", "program": "dft", "energy_above_hull_meV_per_atom": 29, "magnetic_order": "ferromagnetic", "kind_of_order_is_decided_in_this_method": false}, "notes_on_the_results": {"notes": ["Every transition is moved up by 0.06 eV, which makes the least direct gap 2.18 eV, as in HSE06. The band gap in HSE06 is 2.16 eV, and without phonons nothing is absorbed between the two.", "The transition across r²SCAN+U's least direct gap, at the zone-boundary point k = (0.5, 0, −0.5), is forbidden or nearly so: its Kane energy 2|p|²/m is under 0.01 eV. No transition at that point up to 3.0 eV higher has a mean Kane energy of 1 eV.", "Direct absorption that is under 1 per μm, but can still matter in a thick piece, begins at the least direct gap of 2.18 eV.", "Some polarisation reaches 1 per μm at 6.08 eV, and at 6.21 eV all of them do, a spread of 0.13 eV. The first polarisation lies at 34° from a and the last at 31° from c, 83° apart.", "Up to 9 eV, the mean ε₂, smoothed by 0.1 eV, has peaks of 2.0 at 7.0 eV, 1.8 at 7.5 eV and 0.82 at 8.1 eV.", "The mean index rises by 0.0089 from 656 to 486 nm, for an Abbe number of 54.8, which doesn't count, since the crystal absorbs at or near those wavelengths.", "Sunlight (AM1.5G) offers 11.4 mA/cm² above the band gap of 2.16 eV, of which a film 500 nm thick on a mirror, with no reflection at its front, absorbs 0.1. With only the radiative loss of a perfect absorber with that gap, a film's efficiency would be 0.2%.", "The remaining notes are on the crystal's structure and ground state.", "The magnetic order is undecided, since the lowest states are too close to rank with confidence.", "The gap depends on the order: in r²SCAN+U and on the same k-points, another state, with opposed spins and no net moment, has a gap that is 0.12 eV wider."]}, "run_times": {"this_property": ["HSE06 single point with band energies, 2 runs (12 atoms, 40 k-points, bands at 5 k-points, spin-polarised): 35 to 65 s each on 16 vCPUs (Intel Xeon).", "PBEsol+U single point, 2 runs (12 atoms, 18 k-points, spin-polarised): 7 to 10 s each on 4 vCPUs (Intel Xeon).", "PBEsol+U search for the lowest filling of the orbitals (12 atoms, 18 k-points, spin-polarised, light settings): 75 s on 4 vCPUs (Intel Xeon).", "r²SCAN+U single point with independent-particle optics (12 atoms, 224 k-points, 87 bands, k·p interpolation between the k-points, spin-polarised): 85 s on 16 vCPUs (Intel Xeon).", "r²SCAN+U single point with independent-particle optics (12 atoms, 224 k-points, 1 k-point for the optics, 24 empty bands, spin-polarised): 81 s on 16 vCPUs (Intel Xeon).", "Together these used 77 vCPU-minutes."]}}